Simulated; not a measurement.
{"formula": "La2Ga3", "space_group": "Cmce", "property": "electric field gradients and quadrupole couplings", "method": {"name": "r²SCAN", "program": "dft", "known_error": "In our tests on 74 crystals, 83 quadrupole couplings of various elements lay typically 10% from the measured ones, and within 25% four times in five, though small ones can be far off."}, "notes": ["The gradients are for atoms at rest. Vzz is the tensor's principal value of largest size. A coupling is the size of eQVzz/h, for the isotope's tabulated quadrupole moment Q (Stone, IAEA, INDC(NDS)-0833, 2021). A site's number counts its element's sites in the structure's order."], "caution": "Some of these results are doubtful; see the notes after them.", "values": {"sites": {"La": {"Vzz_1e21_V_per_m2": -3.71, "asymmetry": 0.03, "isotope": "139La", "quadrupole_coupling_size_MHz": 18.5, "highest_NQR_line_MHz": 3.96}, "Ga1": {"Vzz_1e21_V_per_m2": 3.4, "asymmetry": 0.31, "Vzz_axis": "at 33° to its shortest bond (to Ga)", "isotope": "69Ga", "quadrupole_coupling_size_MHz": 14.1, "highest_NQR_line_MHz": 7.14}, "Ga2": {"Vzz_1e21_V_per_m2": 7.03, "asymmetry": 0.35, "Vzz_axis": "at 40° to its shortest bond (to Ga)", "isotope": "69Ga", "quadrupole_coupling_size_MHz": 29.1, "highest_NQR_line_MHz": 14.8}}}, "structure": {"cell": {"a": 5.785, "b": 10.651, "c": 7.949}, "sites": [["La", "8f", 0, 0.1551, 0.4002], ["Ga", "4a", 0, 0, 0], ["Ga", "8e", 0.25, 0.4008, 0.25]], "relaxed_in": "r²SCAN", "starting_structure": "a guess, made by putting other elements into a known structure and scaling its cell"}, "ground_state": {"method": "r²SCAN", "program": "dft", "energy_above_hull_meV_per_atom": 100, "magnetic_order": "none"}, "notes_on_the_results": {"notes": ["By Löwdin's projections, Ga1's p orbital along the axis of Vzz holds 0.66 electrons, and the two across it 0.81 each on average; Ga2's p orbital along the axis of Vzz holds 0.62 electrons, and the two across it 0.80 each on average. These counts move charge from anions to cations, so they compare only between sites with like neighbours, and to about 0.03 electron. In our tests an imbalance of under 0.2 electron followed the gradient poorly.", "At La, a coarser mesh of k-points may change the gradient by up to a quarter, or by 0.04 × 10²¹ V/m² where it is small.", "The remaining notes are on the crystal's structure and ground state.", "Another structure of this formula, one from Alexandria in space group Cmcm, lies 100 meV per atom below the crystal."]}, "run_times": {"this_property": ["r²SCAN single point with electric field gradients, 2 runs (10 atoms): 9 s (768 k-points) and 38 s (1,680 k-points) on 16 vCPUs.", "r²SCAN single point (10 atoms, 400 k-points): 77 s on 4 vCPUs (Intel Xeon).", "Together these used 18 vCPU-minutes."]}}